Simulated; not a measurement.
{"formula": "Ca5La", "space_group": "Amm2", "property": "Bader charges", "method": {"name": "r²SCAN, with Bader's analysis of the density", "program": "our DFT code", "known_error": "In our tests on over 100 crystals, our DFT code's and VASP's mean charges of an element differed by 0.01 e in the median, and by about 0.3 e at most, in perchlorates, where our DFT code's match a calculation with all the electrons."}, "notes": ["A Bader charge is not an oxidation state: in a salt it's usually smaller, and in an alloy it also counts how the atoms share the space.", "Our own script averages the atoms' charges, and gives any maximum of the density on a bond between two like atoms of a non-metal or metalloid to those atoms.", "The remaining notes are on the crystal's structure and ground state.", "r²SCAN can give a metal moments that are too large, or that the real one lacks, and can choose the wrong order."], "caution": "Some of these results are doubtful; see the notes after them.", "structure": {"cell": {"a": 6.39, "b": 3.874, "c": 20.517}, "sites": [["Ca", "2a", 0, 0, 0], ["Ca", "2a", 0, 0, 0.3313], ["Ca", "2a", 0, 0, 0.6649], ["Ca", "2b", 0.5, 0, 0.4423], ["Ca", "2b", 0.5, 0, 0.7736], ["La", "2b", 0.5, 0, 0.1095]], "relaxed_in": "r²SCAN", "starting_structure": "a calculated one from the Alexandria database"}, "values": {"mean_charges_e": null}, "ground_state": {"method": "r²SCAN", "program": "our DFT code", "energy_above_hull_meV_per_atom": 22, "magnetic_order": "ferromagnetic"}, "notes_on_the_results": {"notes": ["A run for this analysis departs from the ground state's: a moment differs by 0.84 μB. So one of the two isn't converged, or they are in different states. For that reason its figures, which follow, don't count as the crystal's values.", "Bader charges, in e, as each element's mean: La −1.72.", "The density has maxima away from the nuclei, whose 1.59 electrons per formula unit belong to no atom.", "Some are so faint that a small change of the density could remove them. Ca has +0.66 e with them and about +0.40 without, so its charge is not settled.", "The atoms' regions have mean volumes, in Å³, of: Ca 29.7 and La 76.3. They leave out 11% of the cell, where the density is under 0.001 electrons per bohr³ or belongs to no atom.", "The remaining notes are on the crystal's structure and ground state.", "Another structure of this formula, one from Alexandria in space group P-6m2, lies 17 meV per atom below the crystal."]}, "run_times": {"this_property": ["Our DFT code, r²SCAN single point with Bader charges (6 atoms, 360 k-points, spin-polarised): 5.2 min on 16 vCPUs (Intel Xeon)."]}}